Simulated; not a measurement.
{"formula": "CsRbMoO4", "space_group": "P2_1/m", "property": "Bader charges", "method": {"name": "r²SCAN, with Bader's analysis of the density", "program": "our DFT code", "known_error": "In our tests on over 100 crystals, our DFT code's and VASP's mean charges of an element differed by 0.01 e in the median, and by about 0.3 e at most, in perchlorates, where our DFT code's match a calculation with all the electrons."}, "notes": ["Sites are numbered by element in the order of the structure's list, and are given only where an element's atoms differ by 0.05 e or more.", "A Bader charge is not an oxidation state: in a salt it's usually smaller, and in an alloy it also counts how the atoms share the space.", "Our own script averages the atoms' charges, and gives any maximum of the density on a bond between two like atoms of a non-metal or metalloid to those atoms.", "The remaining notes are on the crystal's structure and ground state.", "In a wide-gap oxide of Ti, V, Nb, Ta, Mo or W, the gap in r²SCAN is typically 0 to 15% below the measured edge of absorption, by our tests."], "structure": {"cell": {"a": 5.749, "b": 6.367, "c": 8.507, "beta": 104.69}, "sites": [["Cs", "2e", 0.1525, 0.25, 0.1163], ["Rb", "2e", 0.7919, 0.25, 0.4697], ["Mo", "2e", 0.4068, 0.25, 0.7392], ["O", "2e", 0.3105, 0.25, 0.5219], ["O", "2e", 0.725, 0.25, 0.7944], ["O", "4f", 0.2925, 0.0216, 0.8102]], "relaxed_in": "r²SCAN", "starting_structure": "a calculated one from the Alexandria database"}, "values": {"mean_charges_e": {"Cs": 0.9, "Rb": 0.87, "Mo": 2.63, "O": -1.1}, "charges_of_unlike_sites_e": {"O1": -1.14, "O2": -1.09, "O3": -1.08}, "mean_basin_volumes_Å3": {"Cs": 35.4, "Rb": 26.0, "Mo": 11.4, "O": 19.4}}, "ground_state": {"method": "r²SCAN", "program": "our DFT code", "energy_above_hull_meV_per_atom": 26, "magnetic_order": "none"}, "run_times": {"this_property": ["Our DFT code, r²SCAN single point with Bader charges (14 atoms, 144 k-points): 5 s on 16 vCPUs (AMD EPYC)."]}}